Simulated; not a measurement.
{"formula": "Ba2Ti2F11", "space_group": "P3_221", "property": "Bader charges", "method": {"name": "r²SCAN+U (U = 1.4 eV on Ti), with Bader's analysis of the density", "program": "our DFT code", "known_error": "In our tests on over 100 crystals, our DFT code's and VASP's mean charges of an element differed by 0.01 e in the median, and by about 0.3 e at most, in perchlorates, where our DFT code's match a calculation with all the electrons."}, "notes": ["A Bader charge is not an oxidation state: in a salt it's usually smaller, and in an alloy it also counts how the atoms share the space.", "Our own script averages the atoms' charges, and gives any maximum of the density on a bond between two like atoms of a non-metal or metalloid to those atoms.", "The remaining notes are on the crystal's structure and ground state.", "In our tests on five chlorides and bromides, the gap in r²SCAN with a U was up to 1.5 eV too narrow. We have tested no fluoride, whose gap may be several eV too narrow.", "r²SCAN+U can choose the wrong magnetic order, or give one to a crystal that really has none.", "A U can give moments to a compound with one d electron that really has none, as it does the metal SrVO₃, and VO₂, whose ions really pair."], "caution": "The crystal's structure or ground state is in some doubt; see the notes after the results.", "structure": {"cell": {"a": 7.178, "c": 14.833}, "sites": [["Ba", "3a", 0.1929, 0, "2/3"], ["Ba", "3b", 0.4561, 0, "1/6"], ["Ti", "6c", 0.1713, 0.3926, 0.0971], ["F", "3a", 0.7636, 0, "2/3"], ["F", "6c", 0.0129, 0.781, 0.1551], ["F", "6c", 0.0522, 0.494, 0.011], ["F", "6c", 0.1234, 0.2736, 0.5652], ["F", "6c", 0.1674, 0.5303, 0.2041], ["F", "6c", 0.2294, 0.5674, 0.407]], "relaxed_in": "r²SCAN+U (U = 1.4 eV on Ti)", "starting_structure": "a calculated one from the Alexandria database"}, "values": {"mean_charges_e": {"Ba": 1.77, "Ti": 2.4, "F": -0.76}, "mean_basin_volumes_Å3": {"Ba": 23.9, "Ti": 7.3, "F": 14.4}}, "ground_state": {"method": "r²SCAN+U", "program": "our DFT code", "energy_above_hull_meV_per_atom": 61, "magnetic_order": "ferromagnetic", "kind_of_order_is_decided_in_this_method": false}, "notes_on_the_results": {"notes": ["The remaining notes are on the crystal's structure and ground state.", "The magnetic order is undecided, since the lowest states are too close to rank with confidence."]}, "run_times": {"this_property": ["Our DFT code, r²SCAN+U single point with Bader charges (45 atoms, 72 k-points, spin-polarised): 1.9 min on 16 vCPUs (AMD EPYC)."]}}